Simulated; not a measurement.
{"material": "amorphous Hf₅₄Ti₄₆ oxide", "family": "amorphous high-κ oxides", "design": {"base": "Hf", "second": "Ti", "second_percent": 46, "third": null, "third_percent": 0, "fourth": null, "fourth_percent": 0, "nitrogen": 0}, "nominal_atomic_percent": {"Hf": 18.0, "O": 66.67, "Ti": 15.33}, "method": "One cell of this glass, which learned potentials quenched from the melt and DFT then relaxed. One cell's values scatter about the glass's. Springs kept the hot anions from pairing. So fast a quench leaves more disorder than a real glass has, and the composition may really crystallise or unmix. VASP then calculated the cells in r²SCAN+rVV10 at one k-point, without spin. A cell counts as relaxed if no force is over 0.15 eV/Å. A learned potential proposes how the ions follow a strain or a field, and directions in which it slides are pinned. That can leave one cell's modulus a fifth too high. The moduli are Voigt's averages, an upper bound. Neighbours are counted within 1.32 times the cation's usual distance to its three nearest anions, and their means are over the cations. The mean bond length averages each kind of bond's median. The formation energy is from the elements' crystals and molecules, whose runs had their own cutoff and k-meshes, with no correction. The electrons' responses are plain r²SCAN's. The spectrum is of independent electrons on a finer mesh, with the empty bands raised by HSE06's shift. Tauc's line is fitted where α is 30,000 to 200,000 per cm, and no gap is given where it ends well below the cells' lowest transitions. The index is at 633 nm, from ε∞ in a finite field, with that spectrum's dispersion.", "check_against_measurements": {"summary": "Against measurements on dense films and bulk glasses of oxides and oxynitrides, this method's mean error, and its root-mean-square error in a change, were: density 1% low and 5% (45 cases); Young's modulus 18% low and 21% (29 cases); index 1% high and 3% (34 cases); dielectric constant κ 3% low and 37% (76 cases); Tauc gap 13% low and 23% (31 cases, and 1 with no value). Over amorphous materials of all sorts, they were 1% high and 2% for 50 bond lengths, and 1% high and 13% for 53 coordination numbers. No formation energy or thermal conductivity was compared.", "properties": {"density": {"bar": "met", "least_change_taken_as_resolved": "12%"}, "Young's modulus": {"bar": "missed, with an error in a change of 21% (23% among films), against a bar of 11% and 64% for predicting no change", "least_change_taken_as_resolved": "26%"}, "refractive index": {"bar": "missed, with an error in a change of 4.1% among films, against a bar of 3.5% and 19% for predicting no change", "least_change_taken_as_resolved": "7%"}, "dielectric constant κ": {"bar": "missed, with an error in a change of 37% (45% among films), against a bar of 15% and 90% for predicting no change", "least_change_taken_as_resolved": "57%"}, "Tauc gap": {"bar": "missed, with an error in a change of 23%, against a bar of 9% and 39% for predicting no change", "least_change_taken_as_resolved": "26%"}, "mean bond length": {"bar": "missed, with an error in a change of 2.7% among films, against a bar of 2% and 22% for predicting no change", "least_change_taken_as_resolved": "4%"}, "mean coordination number": {"bar": "missed, with an error in a change of 13% (15% among films), against a bar of 10% and 69% for predicting no change", "least_change_taken_as_resolved": "17%"}}}, "atoms_in_the_cell": {"Hf": 18, "O": 66, "Ti": 15}, "density_g_per_cm3": 7.379, "youngs_modulus_gpa": 138.321, "mean_coordination": 6.242, "mean_bond_length_angstrom": 2.045, "formation_energy_ev_per_atom": -3.556, "static_dielectric_constant": 25.116, "refractive_index": 2.275, "tauc_gap_ev": 4.321, "bulk_modulus_gpa": 124.284, "shear_modulus_gpa": 52.613, "electronic_dielectric_constant": 4.948, "hse06_gap_between_levels_at_gamma_ev": 4.362, "failures": [], "structure_from_the_learned_potential": {"cubic_cell_side_angstrom": 10.397, "positions_angstrom": {"Hf": [[2.978, 9.967, 2.848], [2.444, 6.045, 7.004], [8.009, 4.879, 2.691], [4.221, 6.025, 0.114], [9.011, 9.78, 9.844], [1.155, 7.837, 0.067], [10.363, 2.707, 7.872], [9.273, 7.53, 7.67], [2.444, 5.626, 2.837], [1.633, 9.847, 7.356], [5.326, 4.531, 4.757], [2.435, 1.191, 0.146], [5.908, 5.711, 7.772], [0.942, 7.864, 4.607], [9.514, 9.83, 2.668], [6.524, 0.946, 4.26], [9.267, 2.434, 0.581], [4.48, 9.085, 9.248]], "O": [[7.342, 3.054, 0.34], [3.556, 7.0, 1.793], [6.851, 1.123, 8.815], [10.247, 9.115, 0.988], [2.209, 8.018, 6.549], [5.158, 0.04, 0.078], [5.556, 4.742, 9.524], [3.08, 5.14, 8.906], [9.351, 3.294, 2.405], [8.649, 1.815, 6.852], [5.925, 6.621, 1.227], [5.531, 7.248, 9.267], [9.596, 0.983, 4.023], [1.559, 5.771, 0.636], [7.306, 8.835, 0.346], [8.286, 9.379, 7.991], [1.38, 4.244, 7.349], [2.884, 10.396, 8.862], [0.095, 6.655, 6.239], [7.183, 2.884, 4.672], [6.78, 5.135, 5.952], [8.35, 5.792, 1.009], [4.309, 2.404, 9.421], [6.999, 6.627, 3.502], [1.033, 9.544, 3.39], [9.239, 7.606, 9.794], [4.597, 0.316, 4.067], [0.389, 3.113, 4.974], [2.36, 9.65, 0.927], [5.629, 8.306, 4.706], [0.992, 6.917, 2.845], [9.965, 3.896, 9.619], [6.109, 1.511, 2.265], [0.675, 1.119, 6.819], [1.907, 5.671, 4.973], [9.259, 5.263, 4.22], [8.425, 0.584, 1.104], [7.759, 6.274, 8.457], [9.805, 1.268, 9.313], [4.269, 2.934, 4.086], [7.739, 10.168, 5.556], [9.314, 8.231, 3.883], [3.051, 7.693, 9.648], [3.069, 2.191, 6.774], [2.171, 1.275, 3.997], [10.362, 9.244, 6.098], [5.356, 9.357, 7.458], [3.53, 1.514, 1.747], [4.244, 4.489, 6.711], [3.252, 10.154, 6.122], [0.84, 6.46, 8.661], [3.909, 4.337, 1.391], [7.891, 7.495, 6.18], [6.116, 4.174, 2.831], [6.702, 3.551, 7.798], [4.391, 6.931, 6.819], [9.308, 4.265, 6.867], [3.078, 8.335, 4.18], [1.79, 2.754, 9.252], [5.746, 1.272, 6.154], [4.996, 9.082, 2.188], [1.671, 3.796, 2.736], [7.389, 9.743, 3.128], [0.499, 9.035, 8.835], [0.715, 1.58, 1.374], [4.292, 5.935, 3.901]], "Ti": [[7.747, 3.454, 6.324], [6.369, 10.163, 1.407], [4.717, 2.924, 2.244], [3.534, 1.396, 5.203], [9.535, 0.483, 5.769], [4.157, 8.503, 5.761], [7.491, 6.922, 10.282], [0.673, 2.487, 3.267], [1.179, 4.872, 9.509], [5.214, 7.315, 2.792], [7.562, 8.073, 4.582], [6.755, 0.173, 7.281], [0.073, 4.866, 5.425], [6.182, 2.805, 9.408], [3.334, 3.298, 8.101]]}}, "structure_relaxed_by_dft": {"cubic_cell_side_angstrom": 10.392, "positions_angstrom": {"Hf": [[3.038, 10.087, 2.809], [2.399, 6.331, 7.503], [7.93, 4.849, 2.741], [4.344, 5.934, 10.348], [9.026, 9.718, 9.808], [1.471, 8.031, 0.163], [10.237, 2.636, 7.913], [9.21, 7.493, 7.599], [2.319, 5.511, 2.449], [1.713, 10.054, 7.469], [4.19, 4.807, 5.363], [3.16, 1.015, 10.258], [6.206, 5.607, 7.612], [1.129, 7.967, 4.768], [9.628, 9.881, 2.621], [6.604, 0.86, 4.171], [9.185, 2.29, 0.667], [4.966, 8.968, 9.155]], "O": [[7.323, 2.887, 0.351], [3.09, 7.051, 1.379], [6.702, 1.067, 8.813], [10.186, 8.875, 0.996], [2.372, 8.184, 6.659], [5.016, 0.132, 0.09], [5.883, 4.8, 9.647], [2.607, 4.819, 9.701], [9.344, 3.4, 2.362], [8.574, 1.632, 6.873], [5.726, 6.809, 1.17], [5.75, 7.091, 8.998], [9.727, 0.919, 4.155], [0.858, 6.116, 0.946], [6.951, 8.894, 10.343], [8.424, 9.445, 7.849], [1.284, 4.231, 7.765], [3.291, 10.033, 8.742], [0.224, 6.636, 6.346], [7.61, 2.612, 4.332], [6.23, 4.672, 5.728], [8.223, 5.806, 1.023], [4.303, 2.578, 9.4], [6.945, 6.749, 3.393], [1.156, 9.318, 3.235], [8.997, 7.674, 9.634], [4.569, 0.605, 4.133], [0.746, 3.443, 4.708], [2.45, 9.704, 0.871], [5.701, 8.49, 4.607], [1.015, 6.252, 3.76], [9.996, 3.701, 9.761], [6.074, 1.389, 2.234], [0.67, 1.24, 6.675], [2.362, 5.487, 5.702], [8.962, 5.28, 4.401], [8.315, 0.404, 1.041], [8.016, 5.983, 8.417], [9.621, 1.241, 9.306], [3.996, 3.254, 4.018], [7.735, 10.004, 5.457], [9.416, 8.3, 4.054], [3.307, 7.486, 9.249], [3.455, 2.953, 6.47], [2.072, 1.273, 3.916], [0.142, 9.212, 6.232], [5.519, 9.383, 7.278], [3.503, 1.561, 1.754], [4.085, 4.973, 7.717], [3.247, 0.073, 6.166], [0.788, 6.659, 8.835], [3.961, 4.454, 1.409], [7.72, 7.269, 6.221], [6.183, 4.02, 2.652], [6.862, 3.577, 7.804], [4.61, 6.859, 6.39], [9.268, 3.978, 6.605], [3.189, 8.464, 4.244], [1.868, 1.917, 8.849], [6.147, 1.58, 6.092], [4.919, 9.126, 2.222], [1.565, 3.672, 2.114], [7.463, 9.648, 3.01], [0.642, 9.237, 9.002], [0.242, 1.208, 1.755], [4.097, 5.969, 3.631]], "Ti": [[7.56, 3.226, 6.016], [6.374, 10.155, 1.379], [4.716, 3.053, 2.321], [3.368, 1.592, 5.132], [9.529, 0.346, 5.816], [4.308, 8.59, 5.791], [7.442, 6.805, 10.173], [0.645, 2.535, 3.114], [0.801, 5.099, 9.837], [5.183, 7.349, 2.883], [7.639, 8.048, 4.577], [6.945, 0.309, 7.244], [0.038, 4.981, 5.327], [6.216, 2.899, 9.365], [2.975, 3.369, 8.21]]}}, "run_times": ["melt and quench on the learned potential PET-MAD-S 1.6, 4 runs (99 atoms): 3,570 to 4,562 s each on 4 vCPUs (Intel Xeon).", "r²SCAN+rVV10 relaxation in VASP, 6 runs (99 to 102 atoms): 502 to 2,725 s each on 16 vCPUs (AMD EPYC, Intel Xeon).", "r²SCAN response to a field in VASP, 4 runs (99 to 102 atoms): 987 to 1,456 s each on 16 vCPUs (AMD EPYC, Intel Xeon).", "r²SCAN+rVV10 force constants in VASP, 4 runs (99 to 102 atoms): 640 to 783 s each on 16 vCPUs (AMD EPYC, Intel Xeon).", "r²SCAN+rVV10 elastic constants in VASP, 6 runs (99 to 102 atoms): 1,094 to 4,251 s each on 16 vCPUs (AMD EPYC, Intel Xeon).", "HSE06 levels in VASP, 4 runs (99 to 102 atoms): 226 to 392 s each on 16 vCPUs (AMD EPYC, Intel Xeon).", "r²SCAN optical spectrum in VASP, 4 runs (99 to 102 atoms): 755 to 1,059 s each on 16 vCPUs (AMD EPYC, Intel Xeon).", "melt and quench on the learned potential PET-MAD-S 1.6 (with VASP's single points, to correct its pressure), 2 runs (102 atoms): 7,963 to 8,216 s each on 4 vCPUs (AMD EPYC)."]}